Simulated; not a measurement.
{"formula": "YZr5Ru6", "space_group": "Cmmm", "property": "electric field gradients and quadrupole couplings", "method": {"name": "r²SCAN", "program": "dft", "known_error": "In our tests on 74 crystals, 83 quadrupole couplings of various elements lay typically 10% from the measured ones, and within 25% four times in five, though small ones can be far off."}, "notes": ["The gradients are for atoms at rest. Vzz is the tensor's principal value of largest size. A coupling is the size of eQVzz/h, for the isotope's tabulated quadrupole moment Q (Stone, IAEA, INDC(NDS)-0833, 2021). A site's number counts its element's sites in the structure's order."], "caution": "Some of these results are doubtful; see the notes after them.", "values": {"sites": {"Y": {"Vzz_1e21_V_per_m2": null}, "Zr1": {"Vzz_1e21_V_per_m2": -2.25, "asymmetry": 0.81, "isotope": "91Zr", "quadrupole_coupling_size_MHz": 9.58, "highest_NQR_line_MHz": 2.62}, "Zr2": {"Vzz_1e21_V_per_m2": -0.87, "asymmetry": 0.43, "isotope": "91Zr", "quadrupole_coupling_size_MHz": 3.69, "highest_NQR_line_MHz": 1.07}, "Zr3": {"Vzz_1e21_V_per_m2": 0.79, "asymmetry": 0.39, "isotope": "91Zr", "quadrupole_coupling_size_MHz": 3.38, "highest_NQR_line_MHz": 0.985}, "Ru1": {"Vzz_1e21_V_per_m2": 1.45, "asymmetry": 0.75, "Vzz_axis": "along a", "isotope": "101Ru", "quadrupole_coupling_size_MHz": 16.2, "highest_NQR_line_MHz": 4.46}, "Ru2": {"Vzz_1e21_V_per_m2": 1.0, "asymmetry": 0.43, "Vzz_axis": "at 16° to its shortest bond (to Zr)", "isotope": "101Ru", "quadrupole_coupling_size_MHz": 11.1, "highest_NQR_line_MHz": 3.21}}}, "structure": {"cell": {"a": 4.639, "b": 13.924, "c": 6.562}, "sites": [["Y", "2a", 0, 0, 0], ["Zr", "2d", 0, 0, 0.5], ["Zr", "4i", 0, 0.3326, 0], ["Zr", "4j", 0, 0.3333, 0.5], ["Ru", "4l", 0, 0.5, 0.2587], ["Ru", "8n", 0, 0.1701, 0.2537]], "relaxed_in": "r²SCAN", "starting_structure": "a calculated one from the Alexandria database"}, "ground_state": {"method": "r²SCAN", "program": "dft", "energy_above_hull_meV_per_atom": 11, "magnetic_order": "none"}, "notes_on_the_results": {"notes": ["In 10²¹ V/m², Vzz comes out as +0.31 (asymmetry 0.51) at Y. That isn't given as a value, since it changes much with the k-points.", "At Ru1, a coarser mesh of k-points changes the gradient by 17%.", "At Ru2, a coarser mesh of k-points changes the gradient by 13%.", "By Löwdin's projections, Ru1's d orbitals hold 7.46 electrons, and dxy + dx²−y² − (dxz + dyz)/2 − dz² is −0.03, with z along the axis of Vzz; Ru2's d orbitals hold 7.44 electrons, and dxy + dx²−y² − (dxz + dyz)/2 − dz² is −0.03, with z along the axis of Vzz. These counts move charge from anions to cations, so they compare only between sites with like neighbours, and to about 0.03 electron. A positive imbalance makes Vzz more positive, but uneven p orbitals, which aren't counted, often outweigh it.", "At Zr1, Zr2 and Zr3, a coarser mesh of k-points may change the gradient by up to a quarter, or by 0.04 × 10²¹ V/m² where it is small.", "Where the asymmetry is near 1, Vzz's sign and axis say little."]}, "run_times": {"this_property": ["r²SCAN single point with electric field gradients, 2 runs (12 atoms): 6 s (432 k-points) and 10 s (900 k-points) on 16 vCPUs (AMD EPYC).", "r²SCAN single point (12 atoms, 432 k-points): 9 s on 16 vCPUs (AMD EPYC).", "Together these used 6.7 vCPU-minutes."]}}